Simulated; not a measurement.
{"formula": "(NH4)2CO3·H2O", "space_group": "Pnma", "property": "relaxed structure and formation energy", "method": {"name": "r²SCAN+rVV10", "program": "dft", "known_error": "On molecular and organic crystals with hydrogen in our tests, none with a Hubbard U, it put 14 formation energies 0.1 eV per atom below their measured enthalpies, and made volumes 5% too small, on average. Its competing phases and elements may have used any of our builds. Put on one zero, their energies agreed within 0.13 meV per atom in nine of ten, but about one magnetic run in fifty ended in another state."}, "notes": ["A learned potential took the relaxation's first steps, and DFT finished it. No distortion of lower symmetry was looked for, except any that an order of spins or orbitals brings, so the crystal may be unstable against one.", "The hull is built from a list of measured and predicted phases of these elements, in the same method. Most of those were relaxed by a learned potential and then loosely by DFT, which in a few left the potential's cell as it was.", "The formation energy leaves out zero-point energy, which matters with so much hydrogen, and in our tests those of compounds rich in N–H bonds lay 0.06 to 0.19 eV per atom below their measured enthalpies.", "The cohesive energy is relative to free atoms, and not to free molecules.", "A label such as H1 counts that element's sites, in the structure's order.", "The formation energy is relative to graphite, H₂ molecules, O₂ molecules and N₂ molecules.", "Our list of phases has no other structure of this formula, so none was compared.", "In a crystal of molecules, the gap in r²SCAN+rVV10 was typically 35 to 45% narrower than by G₀W₀ in our tests."], "structure": {"cell": {"a": 11.826, "b": 4.382, "c": 11.087}, "sites": [["C", "4c", 0.2019, 0.25, 0.1201], ["H", "4c", 0.3046, 0.25, 0.9211], ["H", "4c", 0.3576, 0.25, 0.2983], ["H", "4c", 0.4487, 0.25, 0.9055], ["H", "4c", 0.4897, 0.25, 0.3578], ["H", "8d", 0.1181, 0.5593, 0.9293], ["H", "8d", 0.1266, 0.0717, 0.584], ["H", "8d", 0.1323, 0.5568, 0.3067], ["O", "4c", 0.0914, 0.25, 0.5459], ["O", "4c", 0.1231, 0.25, 0.2], ["O", "4c", 0.1768, 0.25, 1.0069], ["O", "4c", 0.3066, 0.25, 0.1524], ["N", "4c", 0.3715, 0.25, 0.8603], ["N", "4c", 0.4033, 0.25, 0.379]], "relaxed_in": "r²SCAN+rVV10", "before_relaxation": {"source": "a calculated one from the Materials Cloud three-dimensional crystals database, as copied in the data set Massive Atomic Diversity", "space_group": "Pnma", "cell": {"a": 11.93, "b": 4.368, "c": 11.07}, "sites": [["C", "4c", 0.2037, 0.25, 0.1126], ["H", "4c", 0.3087, 0.25, 0.9138], ["H", "4c", 0.358, 0.25, 0.292], ["H", "4c", 0.4547, 0.25, 0.895], ["H", "4c", 0.4892, 0.25, 0.3586], ["H", "8d", 0.1223, 0.5555, 0.9255], ["H", "8d", 0.1255, 0.0666, 0.5894], ["H", "8d", 0.1301, 0.5544, 0.2964], ["O", "4c", 0.0861, 0.25, 0.5564], ["O", "4c", 0.123, 0.25, 0.1903], ["O", "4c", 0.1825, 0.25, 0.9979], ["O", "4c", 0.307, 0.25, 0.1488], ["N", "4c", 0.375, 0.25, 0.851], ["N", "4c", 0.4015, 0.25, 0.3756]]}}, "values": {"formation_energy_eV_per_atom": -0.855, "energy_above_hull_meV_per_atom": 0, "cohesive_energy_eV_per_atom": 3.92, "band_gap_eV": 4.7, "gap_is_direct": false, "least_direct_gap_eV": 4.76, "density_g_per_cm3": 1.32, "volume_Å3_per_atom": 8.45, "magnetic_order": "none", "dimensions_of_bonding": 0, "is_polar": false, "nearest_neighbours_Å": {"H–O": 0.98, "H–N": 1.04, "C–O": 1.29}, "neighbours": {"C": "3 O at 1.29 Å", "H1, H3 and H7": "1 N at 1.04 Å, facing 1 O at 1.77 to 1.79 Å (N–H···O 169 to 172°)", "H2, H4 and H5": "1 N at 1.04 to 1.05 Å, facing 1 O at 1.70 to 1.75 Å (N–H···O 169 to 171°)", "H6": "1 O at 0.98 Å, facing 1 O at 1.78 Å (O–H···O 179°)", "O1": "2 H at 0.98 Å (106° apart)", "O2, O3 and O4": "1 C at 1.29 Å", "N1 and N2": "4 H at 1.04 to 1.05 Å"}, "lowest_mixture_of_other_formulas": [{"formula": "NH4CH2O2N", "space_group": "Ibam", "share_of_atoms": 0.647, "formation_energy_eV_per_atom": -0.731, "structure_is_from": "the Materials Project"}, {"formula": "H2O", "space_group": "R-3", "share_of_atoms": 0.353, "formation_energy_eV_per_atom": -1.067, "structure_is_from": "the Materials Project"}], "energy_above_that_mixture_meV_per_atom": -6}, "notes_on_the_results": {"notes": ["The strongest bonds, judged by their lengths, form separate NH₄, CO₃ and H₂O groups, and the shortest contact between those is H–O at 1.70 Å. Between atoms other than H it is O–N at 2.74 Å.", "The relaxed crystal is itself among the listed phases, one from OQMD.", "No moments survive from a start with parallel spins.", "The band gap is indirect, from a point near k = (0, 0.42, 0) to Γ. The least direct gap lies at Γ. Here k is in the reciprocal axes of the conventional cell."]}, "run_times": {"relaxation_and_ground_state": ["The learned potential PET-MAD, first guess at the structure, which DFT may not use (68 atoms): 36 s on 4 vCPUs (AMD EPYC).", "r²SCAN+rVV10 single point (68 atoms, 20 k-points, spin-polarised): 12 s on 16 vCPUs (AMD EPYC).", "r²SCAN+rVV10 relaxation, 2 runs (68 atoms): 15 s (84 k-points, 2 steps) and 18 s (20 k-points, 8 steps) on 16 vCPUs (AMD EPYC).", "r²SCAN+rVV10 single point with band energies, 2 runs (68 atoms, 20 k-points): 8 s (bands at 12 k-points) and 16 s (bands at 47 k-points) on 16 vCPUs (AMD EPYC).", "Together these used 21 vCPU-minutes."]}}